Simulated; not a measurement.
{"formula": "BaCa4Se5", "space_group": "C2/m", "property": "dielectric response", "method": {"name": "r²SCAN perturbation theory for the field, and r²SCAN+rVV10 finite displacements for the vibrations, at 0 K", "program": "dft", "known_error": "In our tests against measurements, in r²SCAN, electronic permittivities of main-group and closed-shell compounds were typically 4% too high (65 crystals), and static ones under 20 were 4% off (85, mostly measured at room temperature)."}, "notes": ["The indices and the reflectance, at normal incidence, hold well below the gap and above the vibrations, and the polarisability is by Clausius and Mossotti's relation. A single permittivity is a mean over directions, and the single index and the reflectance follow from the mean electronic permittivity. The principal indices are listed lowest first, and the birefringence is their spread.", "Tensors have x along a and y in the plane of a and b, and a Born tensor is that of the atom at its site's listed position, with a row for each direction of the field. An element's sites are numbered in the structure's order.", "The listed frequencies are harmonic, at Γ and transverse, with each degenerate set given once. Stability away from Γ wasn't calculated.", "The remaining notes are on the crystal's structure and ground state.", "The gap in r²SCAN+rVV10 is typically 20 to 30% too narrow, by our tests."], "values": {"static_permittivity": 11.7, "electronic_permittivity": 5.09, "ionic_permittivity": 6.56, "refractive_index": 2.26, "principal_refractive_indices": [2.253, 2.256, 2.261], "birefringence": 0.008, "reflectance_below_the_gap": 0.149, "electronic_polarisability_Å3_per_formula_unit": 38.3, "static_permittivity_tensor": [[11.5, 0, 0.2], [0, 11.5, 0], [0.2, 0, 12.0]], "electronic_permittivity_tensor": [[5.1, 0, -0.01], [0, 5.08, 0], [-0.01, 0, 5.1]], "born_charges_e": [{"site": "Ba", "mean": 2.6, "tensor": [[2.7, 0, -0.04], [0, 2.45, 0], [-0.09, 0, 2.64]]}, {"site": "Ca1", "mean": 2.33, "tensor": [[2.25, 0, -0.04], [0, 2.39, 0], [-0.04, 0, 2.36]]}, {"site": "Ca2", "mean": 2.34, "tensor": [[2.39, 0, 0.04], [0, 2.35, 0], [0.06, 0, 2.28]]}, {"site": "Se1", "mean": -2.35, "tensor": [[-2.34, 0, 0.02], [0, -2.37, 0], [-0.04, 0, -2.33]]}, {"site": "Se2", "mean": -2.39, "tensor": [[-2.39, 0, -0.04], [0, -2.38, 0], [-0.04, 0, -2.4]]}, {"site": "Se3", "mean": -2.41, "tensor": [[-2.43, 0, 0.05], [0, -2.4, 0], [0.08, 0, -2.4]]}], "infrared_active_frequencies_cm-1": [70, 84, 92, 106, 118, 123, 132, 145, 157, 162, 163, 172, 180, 204, 216], "permittivity_that_each_adds": [0.17, 0.14, 0.37, 0.14, 0.32, 0.03, 0.25, 0.05, 0.3, 0.68, 1.24, 1.28, 1.12, 0.34, 0.14], "other_optical_frequencies_cm-1": [86, 101, 113, 121, 138, 145, 150, 157, 179, 183, 213, 227], "highest_polar_longitudinal_frequency_cm-1": 254}, "structure": {"cell": {"a": 14.204, "b": 4.271, "c": 10.528, "beta": 119.5}, "sites": [["Ba", "2a", 0, 0, 0], ["Ca", "4i", 0.2003, 0, 0.7922], ["Ca", "4i", 0.4026, 0, 0.5984], ["Se", "2c", 0, 0, 0.5], ["Se", "4i", 0.2058, 0, 0.3143], ["Se", "4i", 0.3904, 0, 0.1106]], "relaxed_in": "r²SCAN+rVV10", "starting_structure": "a calculated one from the Alexandria database"}, "ground_state": {"method": "r²SCAN+rVV10", "program": "dft", "energy_above_hull_meV_per_atom": 38, "magnetic_order": "none"}, "notes_on_the_results": {"notes": ["Of the 6.56 that the ions add to the mean permittivity, 1.28 comes from the vibration at 172 cm⁻¹ (kinetic energy 58% Ca and 38% Se), 1.24 from that at 163 cm⁻¹ (62% Ca and 34% Se) and 1.12 from that at 180 cm⁻¹ (68% Ca and 31% Se). The lowest vibration that adds 0.1 or more is at 70 cm⁻¹ (46% Se, 43% Ba and 12% Ca), and adds 0.17. The polar vibrations' mean frequency, weighted by what each adds and taken over inverse squares, is 142 cm⁻¹.", "The lowest optical vibration's kinetic energy is 46% Se, 43% Ba and 12% Ca, and the highest one's 95% Ca.", "The structure's symmetry forbids piezoelectricity."]}, "run_times": {"this_property": ["r²SCAN+rVV10 finite-difference Γ-point phonons with their ground state (10 atoms, 81 k-points): 88 s on 16 vCPUs (AMD EPYC).", "r²SCAN DFPT permittivity and Born charges with their ground state (10 atoms, 81 k-points, further k-points of its own for the field's response): 25 s on 16 vCPUs (AMD EPYC).", "Together these used 30 vCPU-minutes."]}}